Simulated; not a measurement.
{"material": "amorphous Ti₈₃Ta₁₇ oxide", "nominal_atomic_percent": {"O": 67.59, "Ta": 5.51, "Ti": 26.9}, "how_its_cells_were_made": "The learned potential PET-MAD-S 1.6 cooled 6 melts of about 101 atoms (starting temperature 2700 to 3300 K) at 59 to 73 K/ps, with its pressure corrected to DFT's, to 45% of their starting temperature, and then to 300 K in a few ps. VASP, in r²SCAN+rVV10 without spin, then relaxed each glass's atoms and volume at 0 K. Springs kept the hot anions from pairing. So fast a quench leaves more disorder than a real glass has, and the composition may really crystallise or unmix.", "cells": 5, "density": {"method": "The volume that VASP's r²SCAN+rVV10 gave after the learned potential's quench.", "known_error": "It was 4% from the measured density (root mean square) in 45 oxide glasses and dense films.", "g_per_cm3": 4.84}, "thermal_conductivity": {"method": "Calculated by the harmonic theory of Allen and Feldman, in r²SCAN+rVV10 without spin, by our plane-wave PAW DFT code. That relaxed each cell's atoms again at its volume, to 0.003 eV/Å, and found its force constants by perturbation theory, at 500 eV and Γ. They were interpolated to 4×4×4 wavevectors, with the long-ranged forces of the Born charges. A mode's diffusivity sums its couplings to the others by the heat flux, and we gave that sum's delta function a Gaussian's standard deviation of 1.2 to 1.3 meV, which is four spacings of the lower half of the modes. The modes have Bose–Einstein statistics, and the structure is frozen at every temperature. Anharmonicity, the long free paths of sound waves, any electrons' heat and a film's interfaces are left out.", "known_error": "It usually reads low, and it failed its check on films. For about 55 bulk oxide glasses at room temperature, it gave a median 0.8 of the measured value, and 0.65 to 1.1 for eight in ten. About a quarter of those were measured as diffusivities, which we multiplied by our own heat capacities. For 19 oxide and nitride films the median was 0.8 too, but that range was 0.5 to 1.6, and it predicted the changes between one laboratory's films no better than assuming none. In–Zn and In–Ga–Zn oxides read 0.45 to 0.75, and no oxide of Hf or Zr could be checked. Other temperatures are nearly unchecked, and the cold values can be much lower still, as Si₃N₄'s was at 100 K.", "numerical_tests": "In tests on three to fourteen oxide cells each, other k-points, a higher cutoff or HSE06 moved the value at 300 K by under 2%. Twice the atoms moved Al₂O₃'s by 2%, and SiO₂'s by −1 ± 8%. VASP's force constants, with our own sum, agreed within 3% in two cells.", "cautions": ["Some of these results are doubtful; see the notes after them."], "at_300_k_w_per_m_k": 1.07, "its_standard_error_over_the_cells": 0.04, "by_cell_at_300_k_w_per_m_k": {"1": 1.06, "2": 1.19, "3": 0.973, "4": 1.05, "5": 1.09}, "thermal_diffusivity_at_300_k_mm2_per_s": 0.411, "by_temperature_w_per_m_k": {"100 K": 0.468, "150 K": 0.694, "200 K": 0.863, "250 K": 0.985, "300 K": 1.07, "400 K": 1.19, "500 K": 1.25, "600 K": 1.29}, "notes_on_the_results": {"cautions": ["In cell 4, some interpolated modes away from Γ are imaginary, and are left out."]}}, "minimum_thermal_conductivity": {"method": "Cahill and Pohl's formula, for comparison, with the speeds of sound from Voigt's averages of VASP's r²SCAN+rVV10 elastic constants. For those a learned potential proposed how the ions follow a strain.", "known_error": "For about 75 oxides and nitrides, the value at 300 K was a median 1.0 times the measured one, and 0.7 to 1.6 for eight in ten. Such cells' Young's moduli average about a fifth under the measured ones, so the speeds are probably a tenth low.", "longitudinal_and_transverse_speeds_km_per_s": [5.63, 2.92], "at_300_k_w_per_m_k": 1.1, "at_high_temperature_w_per_m_k": 1.2}, "thermodynamics": {"method": "Our harmonic sums over the same r²SCAN+rVV10 modes of our DFT code, at constant volume.", "known_error": "They weren't checked against measurements. They leave out anharmonicity, expansion, the glass transition and the configurational entropy.", "heat_capacity_j_per_g_k": {"100 K": 0.196, "150 K": 0.316, "200 K": 0.412, "250 K": 0.485, "300 K": 0.539, "400 K": 0.609, "500 K": 0.649, "600 K": 0.674}, "vibrational_entropy_at_300_k_j_per_k_and_mole_of_atoms": 17.5, "zero_point_energy_mev_per_atom": 74.3}, "vibrations": {"method": "Our sums over the same harmonic r²SCAN+rVV10 modes and Allen–Feldman diffusivities of our DFT code, with the cells pooled. A participation ratio is 1 where all atoms share a mode's energy equally.", "known_error": "They weren't checked against measurements. In four cells of various glasses, VASP's wavenumbers agreed within about 5 cm⁻¹ (root mean square). So small a cell describes the lowest band poorly, and overstates a localised mode's participation ratio.", "columns": ["per cent of the modes", "their mean diffusivity in mm²/s", "per cent of the conductivity at 300 K", "their mean participation ratio at Γ", "per cent of the infrared intensity at Γ, by the Born charges of every cell"], "by_wavenumber_per_cm": {"0 to 50": [1.1, 1.148, 4.2, 0.18, 0.3], "50 to 100": [4.8, 0.584, 9.2, 0.23, 0.7], "100 to 150": [7.3, 0.487, 11.5, 0.36, 1.7], "150 to 200": [8.1, 0.45, 11.5, 0.44, 3.4], "200 to 250": [8.5, 0.445, 11.5, 0.45, 6.4], "250 to 300": [8.8, 0.421, 10.7, 0.46, 7.8], "300 to 350": [8.5, 0.398, 9.3, 0.47, 9.1], "350 to 400": [7.5, 0.373, 7.2, 0.45, 10.4], "400 to 450": [7.2, 0.338, 5.9, 0.42, 10.9], "450 to 500": [7.1, 0.317, 5.0, 0.42, 9.2], "500 to 550": [6.4, 0.296, 3.8, 0.38, 10.2], "550 to 600": [5.6, 0.291, 3.0, 0.35, 8.7], "600 to 650": [4.8, 0.277, 2.2, 0.32, 7.9], "650 to 700": [3.1, 0.238, 1.1, 0.25, 4.1], "700 to 750": [2.2, 0.313, 0.9, 0.28, 1.9], "750 to 800": [2.5, 0.389, 1.2, 0.3, 2.0], "800 to 850": [2.4, 0.334, 0.8, 0.24, 2.3], "850 to 900": [2.1, 0.328, 0.6, 0.17, 1.7], "900 to 950": [1.3, 0.282, 0.3, 0.12, 1.0], "950 to 1000": [0.7, 0.137, 0.1, 0.07, 0.5]}}, "dielectric_response": {"method": "Perturbation theory in r²SCAN+rVV10 by our DFT code, on a shifted 2×2×2 mesh, with the ions' part from the harmonic modes at Γ. One soft mode can dominate that part in a cell, so these are medians over every cell.", "known_error": "These weren't themselves checked against measurements. In 356 oxide cells both constants were a median 2% above those of a method in VASP, whose static constant erred by about 25% against measured oxides. That one was 1.6 to 1.8 times too high for five of nine films with much La or Zr, and only 0.4 to 0.6 of the four highest measured constants, those of Nb₂O₅, SrTa₂O₆, LaLuO₃ and a bismuth borate.", "electronic_dielectric_constant": 5.49, "static_dielectric_constant": 30.2, "mean_born_charges_e": {"O": -2.66, "Ta": 6.62, "Ti": 5.36}}, "notes_on_the_results": {"remarks": ["One melt gave no relaxation. The relaxation stalled."]}, "run_times": ["r²SCAN+rVV10 relaxation, perturbation theory with a field and Allen–Feldman sums in our DFT code, 5 runs (98 to 102 atoms): 442 to 655 s each on 16 vCPUs (AMD EPYC)."]}